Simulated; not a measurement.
{"formula": "GdMgCu", "space_group": "P-62m", "property": "orbital make-up of the electronic states", "method": {"name": "r²SCAN, with Löwdin's projections of the states", "program": "our DFT code", "known_error": "In our tests on 61 crystals, our DFT code and VASP agreed within 0.05 eV on a centre and 1 point on a share nine times in ten, but another choice of orbitals often changes a share by 10 to 60% of itself, and typically moves a centre by 0.1 eV, or by 0.3 for an early metal's d and 0.7 for a metal's p."}, "notes": ["Our DFT code projects the states on free atoms' orbitals, made orthogonal by Löwdin's method, and our own script averages over energy, so counts and shares are approximate.", "A shell's centre is the mean energy of the middle 80% of its filled states, over all its element's atoms, and its marks are the means around their 10% and 90% points. Its count includes its share of the bonds, so a formally empty shell has one too.", "r²SCAN puts Gd's filled 4f states about 3 eV too high, and its empty ones too low.", "Energies are from the Fermi level, and states are counted down to −12 eV, or −17 for Gd 5d. A shell may have gaps between its marks, so its centre is a mean and needn't be a level. Weight in a distant band can pull a mark far out, and the centre too.", "Densities of states are of both spins, and are converged to about 5%, except beside narrow peaks and in dips. Those at the Fermi level are averaged over about 0.1 eV, so beside a steep edge they take in its tail.", "The rest of the states lies in shells that aren't named, such as most elements' outer s, or in no orbital, as between the atoms. Most metals' empty p shells aren't projected on, so their neighbours' counts and shares take in part of that weight.", "The d shell of Gd is wide enough to take in part of the neighbours' states, so its weight in the filled states and at the Fermi level can be too high.", "These states are calculated without spin–orbit coupling, which would split Gd 4f.", "The remaining notes are on the crystal's structure and ground state.", "r²SCAN can choose the wrong magnetic order in a metal."], "values": {"filled_shells": {"Gd 5d": {"electrons_per_atom": 2.5, "centre_eV": -1.71, "lower_mark_eV": -3.9, "upper_mark_eV": -0.2}, "Gd 4f": {"electrons_per_atom": 7.0, "centre_eV": -5.56, "lower_mark_eV": -5.6, "upper_mark_eV": -5.5}, "Cu 3d": {"electrons_per_atom": 9.7, "centre_eV": -3.12, "lower_mark_eV": -3.4, "upper_mark_eV": -2.8}}, "states_at_the_fermi_level_per_eV_per_atom": 0.75, "mean_states_per_eV_per_atom_in_ranges_from_the_fermi_level": {"−1.5 to 0 eV": 0.56, "−0.3 to 0 eV": 0.74, "0 to 0.3 eV": 0.67, "0 to 1.5 eV": 0.83}, "shares_at_the_fermi_level_percent": {"Gd 5d": 62, "Cu 3d": 4, "Gd 4f": 2, "the rest": 32}, "states_at_the_fermi_level_per_eV_per_atom_of_its_element": {"Gd 5d": 1.4, "Gd 4f": 0.05, "Cu 3d": 0.095}}, "structure": {"cell": {"a": 7.402, "c": 4.114}, "sites": [["Gd", "3f", 0.4101, 0, 0], ["Mg", "3g", 0.7579, 0, 0.5], ["Cu", "1a", 0, 0, 0], ["Cu", "2d", "1/3", "2/3", 0.5]], "relaxed_in": "r²SCAN", "starting_structure": "a calculated one from the Open Quantum Materials Database"}, "ground_state": {"method": "r²SCAN", "program": "our DFT code", "energy_above_hull_meV_per_atom": 4, "magnetic_order": "ferromagnetic"}, "notes_on_the_results": {"notes": ["Within 1.5 eV of the Fermi level the density of states, per eV and atom and averaged over about 0.1 eV, is highest (4.38) at the upper end of that range. Within 1.5 eV of the Fermi level it is lowest (0.36) at −0.95 eV."]}, "run_times": {"this_property": ["Our DFT code, r²SCAN single point with density of states (9 atoms, 324 k-points, 1,600-point k-mesh for the density of states, spin-polarised): 77 s on 16 vCPUs (Intel Xeon)."]}}